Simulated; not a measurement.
{"material": "amorphous Ta₈₅La₁₅ oxide", "nominal_atomic_percent": {"La": 4.48, "O": 70.15, "Ta": 25.37}, "how_its_cells_were_made": "The learned potential PET-MAD-S 1.6 cooled 6 melts of about 100 atoms (starting temperature 4100 to 4400 K) at 91 to 98 K/ps, with its pressure corrected to DFT's, to 45% of their starting temperature, and then to 300 K in a few ps. VASP, in r²SCAN+rVV10 without spin, then relaxed each glass's atoms and volume at 0 K. Springs kept the hot anions from pairing. So fast a quench leaves more disorder than a real glass has, and the composition may really crystallise or unmix.", "cells": 6, "density": {"method": "The volume that VASP's r²SCAN+rVV10 gave after the learned potential's quench.", "known_error": "It was 4% from the measured density (root mean square) in 45 oxide glasses and dense films.", "g_per_cm3": 7.34}, "thermal_conductivity": {"method": "Calculated by the harmonic theory of Allen and Feldman, in r²SCAN+rVV10 without spin, by our plane-wave PAW DFT code. That relaxed each cell's atoms again at its volume, to 0.003 eV/Å, and found its force constants by perturbation theory, at 500 eV and Γ. They were interpolated to 4×4×4 wavevectors, with the long-ranged forces of the Born charges. A mode's diffusivity sums its couplings to the others by the heat flux, and we gave that sum's delta function a Gaussian's standard deviation of 1 to 1.1 meV, which is four spacings of the lower half of the modes. The modes have Bose–Einstein statistics, and the structure is frozen at every temperature. Anharmonicity, the long free paths of sound waves, any electrons' heat and a film's interfaces are left out.", "known_error": "It usually reads low, and it failed its check on films. For about 55 bulk oxide glasses at room temperature, it gave a median 0.8 of the measured value, and 0.65 to 1.1 for eight in ten. About a quarter of those were measured as diffusivities, which we multiplied by our own heat capacities. For 19 oxide and nitride films the median was 0.8 too, but that range was 0.5 to 1.6, and it predicted the changes between one laboratory's films no better than assuming none. In–Zn and In–Ga–Zn oxides read 0.45 to 0.75, and no oxide of Hf or Zr could be checked. Other temperatures are nearly unchecked, and the cold values can be much lower still, as Si₃N₄'s was at 100 K.", "numerical_tests": "In tests on three to fourteen oxide cells each, other k-points, a higher cutoff or HSE06 moved the value at 300 K by under 2%. Twice the atoms moved Al₂O₃'s by 2%, and SiO₂'s by −1 ± 8%. VASP's force constants, with our own sum, agreed within 3% in two cells.", "cautions": ["Some of these results are doubtful; see the notes after them."], "at_300_k_w_per_m_k": 0.643, "its_standard_error_over_the_cells": 0.02, "by_cell_at_300_k_w_per_m_k": {"1": 0.699, "2": 0.595, "3": 0.61, "4": 0.674, "5": 0.639, "6": 0.643}, "thermal_diffusivity_at_300_k_mm2_per_s": 0.298, "by_temperature_w_per_m_k": {"100 K": 0.349, "150 K": 0.46, "200 K": 0.54, "250 K": 0.599, "300 K": 0.643, "400 K": 0.701, "500 K": 0.735, "600 K": 0.756}, "notes_on_the_results": {"cautions": ["In cell 5, some interpolated modes away from Γ are imaginary, and are left out."]}}, "minimum_thermal_conductivity": {"method": "Cahill and Pohl's formula, for comparison, with the speeds of sound from Voigt's averages of VASP's r²SCAN+rVV10 elastic constants. For those a learned potential proposed how the ions follow a strain.", "known_error": "For about 75 oxides and nitrides, the value at 300 K was a median 1.0 times the measured one, and 0.7 to 1.6 for eight in ten. Such cells' Young's moduli average about a fifth under the measured ones, so the speeds are probably a tenth low.", "longitudinal_and_transverse_speeds_km_per_s": [3.83, 2.08], "at_300_k_w_per_m_k": 0.71, "at_high_temperature_w_per_m_k": 0.75}, "thermodynamics": {"method": "Our harmonic sums over the same r²SCAN+rVV10 modes of our DFT code, at constant volume.", "known_error": "They weren't checked against measurements. They leave out anharmonicity, expansion, the glass transition and the configurational entropy.", "heat_capacity_j_per_g_k": {"100 K": 0.134, "150 K": 0.191, "200 K": 0.236, "250 K": 0.269, "300 K": 0.295, "400 K": 0.328, "500 K": 0.348, "600 K": 0.36}, "vibrational_entropy_at_300_k_j_per_k_and_mole_of_atoms": 21.4, "zero_point_energy_mev_per_atom": 69.4}, "vibrations": {"method": "Our sums over the same harmonic r²SCAN+rVV10 modes and Allen–Feldman diffusivities of our DFT code, with the cells pooled. A participation ratio is 1 where all atoms share a mode's energy equally.", "known_error": "They weren't checked against measurements. In four cells of various glasses, VASP's wavenumbers agreed within about 5 cm⁻¹ (root mean square). So small a cell describes the lowest band poorly, and overstates a localised mode's participation ratio.", "columns": ["per cent of the modes", "their mean diffusivity in mm²/s", "per cent of the conductivity at 300 K", "their mean participation ratio at Γ", "per cent of the infrared intensity at Γ, by the Born charges of every cell"], "by_wavenumber_per_cm": {"0 to 100": [12.7, 0.472, 26.6, 0.25, 1.1], "100 to 200": [18.6, 0.31, 24.8, 0.34, 5.6], "200 to 300": [15.8, 0.271, 17.0, 0.37, 13.0], "300 to 400": [13.7, 0.274, 13.5, 0.33, 14.7], "400 to 500": [11.0, 0.185, 6.4, 0.23, 11.6], "500 to 600": [7.3, 0.178, 3.3, 0.16, 15.2], "600 to 700": [8.5, 0.219, 4.0, 0.19, 22.8], "700 to 800": [4.2, 0.286, 2.0, 0.19, 8.6], "800 to 900": [4.5, 0.321, 1.9, 0.2, 5.3], "900 to 1000": [3.7, 0.15, 0.6, 0.12, 2.1], "1000 to 1100": [0.1, 0.022, 0.0, 0.04, 0.0]}}, "dielectric_response": {"method": "Perturbation theory in r²SCAN+rVV10 by our DFT code, on a shifted 2×2×2 mesh, with the ions' part from the harmonic modes at Γ. One soft mode can dominate that part in a cell, so these are medians over every cell.", "known_error": "These weren't themselves checked against measurements. In 356 oxide cells both constants were a median 2% above those of a method in VASP, whose static constant erred by about 25% against measured oxides. That one was 1.6 to 1.8 times too high for five of nine films with much La or Zr, and only 0.4 to 0.6 of the four highest measured constants, those of Nb₂O₅, SrTa₂O₆, LaLuO₃ and a bismuth borate.", "electronic_dielectric_constant": 4.21, "static_dielectric_constant": 20.2, "mean_born_charges_e": {"La": 4.52, "O": -2.44, "Ta": 5.94}}, "run_times": ["r²SCAN+rVV10 relaxation, perturbation theory with a field and Allen–Feldman sums in our DFT code, 6 runs (100 to 101 atoms): 613 to 1,057 s each on 16 vCPUs (AMD EPYC)."]}